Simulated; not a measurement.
{"formula": "BiMg2O2(PO4)", "space_group": "Pnma", "property": "elastic stiffness", "method": {"name": "r²SCAN, from the stresses under strains of about 1% with the atoms relaxed, at 0 K", "program": "dft", "known_error": "In our tests of r²SCAN on semiconductors and insulators without moments, the bulk modulus was typically 6% from the measured one (167 crystals), and the shear modulus 4%, mostly too high (57)."}, "notes": ["The constants are the independent ones, in Voigt's notation, with x along a and y in the plane of a and b.", "The first three moduli are a polycrystal's, as Hill's means of Reuss's and Voigt's bounds, and they give the sound speeds and the Debye temperature. The hydrostatic bulk modulus is a single crystal's, in the limit of zero pressure. The minimum conductivity is Cahill's estimate of what vibrations alone would carry in the same solid fully disordered, at high temperature, and isn't the crystal's.", "An elastically stable crystal can still have unstable vibrations.", "The values leave out spin–orbit coupling.", "The remaining notes are on the crystal's structure and ground state.", "With spin–orbit coupling a gap in r²SCAN is usually too narrow, so it needn't be nearer the real one than the gap without."], "caution": "The crystal's structure or ground state is in some doubt; see the notes after the results.", "values": {"bulk_modulus_GPa": 98.8, "shear_modulus_GPa": 51.7, "young_modulus_GPa": 132, "poisson_ratio": 0.28, "elastically_stable": true, "elastic_constants_GPa": {"C11": 132, "C12": 43.8, "C13": 59.1, "C22": 278, "C23": 57.3, "C33": 196, "C44": 54.8, "C55": 40.3, "C66": 33.4}, "density_g_per_cm3": 5.2, "hydrostatic_bulk_modulus_GPa": 94.7, "bulk_modulus_bounds_GPa": [94.7, 103], "shear_modulus_bounds_GPa": [48.0, 55.4], "universal_anisotropy_index": 0.85, "bulk_over_shear_modulus": 1.91, "young_moduli_along_x_y_z_GPa": [111, 255, 164], "linear_compressibilities_along_x_y_z_per_TPa": [5.64, 2.14, 2.78], "longitudinal_sound_speed_km_per_s": 5.68, "transverse_sound_speed_km_per_s": 3.15, "mean_sound_speed_km_per_s": 3.51, "debye_temperature_K": 453, "minimum_lattice_thermal_conductivity_W_per_m_K": 1.3}, "structure": {"cell": {"a": 11.901, "b": 5.286, "c": 7.808}, "sites": [["Bi", "4c", 0.0971, 0.25, 0.0088], ["Mg", "4c", 0.4011, 0.25, 0.1906], ["Mg", "4c", 0.4058, 0.25, 0.7984], ["P", "4c", 0.1983, 0.25, 0.4823], ["O", "4c", 0.2551, 0.25, 0.3068], ["O", "4c", 0.284, 0.25, 0.6274], ["O", "8d", 0.0045, 0.5019, 0.8281], ["O", "8d", 0.1245, 0.0077, 0.4946]], "relaxed_in": "r²SCAN", "starting_structure": "a calculated one from the Materials Project"}, "ground_state": {"method": "r²SCAN", "program": "dft", "energy_above_hull_meV_per_atom": 0, "magnetic_order": "none"}, "notes_on_the_results": {"notes": ["The remaining notes are on the crystal's structure and ground state.", "The ground state's band edges weren't searched for again with spin–orbit coupling, so its gap with that may be too wide.", "Without spin–orbit coupling, a wide gap in r²SCAN of an oxide of Bi is typically within about 10% of the measured edge of absorption."]}, "run_times": {"this_property": ["r²SCAN relaxation in a fixed cell for the elastic constants, 7 runs (40 atoms, 36 k-points): from 26 s (4 steps) to 39 s (6 steps) on 16 vCPUs (AMD EPYC), summing to 4.0 min."]}}